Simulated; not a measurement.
{"property": "core-level binding energies and their shifts (XPS)", "surface": "aminated monoclinic HfO₂(001), with 3.8 bridging NH₂ and 3.8 bridging OH per nm²", "species": "What this step leaves on the surface.", "step": "First ligand exchange, on aminated monoclinic HfO₂(001), with 3.8 bridging NH₂ and 3.8 bridging OH per nm²: SiMe₃(NMe₂) binds at N–H and loses NMe₂ as HNMe₂", "equation": "N–H* + SiMe₃(NMe₂) → N–SiMe₃* + HNMe₂", "notation": "A star marks what is bound to the surface. Me is methyl and NMe₂ is dimethylamido.", "molecules": ["SiMe₃(NMe₂), (dimethylamino)trimethylsilane (DMATMS)", "HNMe₂, dimethylamine"], "structure_from": "r²SCAN+rVV10 in our DFT code relaxed it, after a search with a learned potential. In that functional the step's energy is -0.28 eV, where a negative one is downhill. That doesn't show that the step occurs, and the product may have lower forms.", "series": ["Core levels after a step on several surfaces: SiMe₃(NMe₂) binds at X–H and loses NMe₂ as HNMe₂, changing the surface"], "slab": "The slab was cut from the bulk crystal, with 4 trilayers, of which the lowest is held. NH₃ was split on it, at places that were sought with the learned potential PET-MAD and ranked in r²SCAN+rVV10. Its back has the same ending, which is held too. Here its cell has 8 N, 64 O, 32 Hf, 32 H, Si and 3 C in all, on 1.06 nm², which makes 0.95 of the added species per nm². The clean face is metastable, as a rearranged form of a slab of 128 atoms lies about 0.5 eV lower in r²SCAN+rVV10.", "definition": "A binding energy is the energy that takes one electron out of that atom's core shell, with the other electrons relaxed and the nuclei held, as in the main line of an X-ray photoelectron spectrum (XPS). It counts from the clean face's vacuum level, with the substrate's own lines held where they are on the clean face, as spectra are aligned in practice. A measured spectrum counts from the sample's Fermi level, and so lies several eV lower, so it's the distances between the lines here, the substrate's included, that compare with one. A shift is this line less the other, so that a positive one is a higher binding energy. Its initial-state part is the change in the depth of the shell's Kohn–Sham level without a hole, and its final-state part is the rest, which is negative where the hole is better screened. Satellites, multiplets and vibrations are left out.", "method": "Plane-wave PAW DFT in VASP 6.6.1, in r²SCAN, HSE06 and PBEsol, all on that one structure, with a cutoff of 450 eV, real-space projectors, Gaussian smearing of 0.05 eV, the Γ point, and the Coulomb kernel cut off across the vacuum. The PAW files are N_GW, O, Hf_sv_GW, H, Si_GW and C. Each energy is the difference of two self-consistent total energies, with and without the hole (ΔSCF). The hole is spherical and has no spin, and the rest of the core is frozen. The runs have no spin. The electron leaves the slab. Our own classical correction turns the thin slab, with a hole in every cell, into a thick solid with one hole. It treats the hole as a charge in a layered dielectric (after Komsa and Pasquarello, Phys. Rev. Lett. 110, 095505, 2013), whose permittivity is the slab's own answer to a field in r²SCAN. With a hole the bands' fillings are held, with few or no empty bands, so VASP's warnings of too few bands and of their order are expected. The energy is minimised until a step gains under 3 meV, or for at most 16 steps (twice, if those still gain over 30), in PBEsol from the ground state's orbitals, and then in each other functional from the last one's. That aims at the state which grows out of the ground state, though where the hole pulls an empty level down, electrons can drift into it. Charges are Bader's, from critic2, and count the hole's own. They're only a rough guide to a shift, since a hole makes its atom's basin swell, and the border between two atoms of one element moves easily. So a species' gain of Bader electrons overstates what the hole draws from the slab, most of all where its atom is bonded to the surface. A bond here is a distance within about 0.4 Å of the sum of two covalent radii. For H that is 0.3 Å, so a line's fragment may be named without an H that bridges to the surface.", "scale": "The calculation gives only differences, so each functional is made to match one measured line of each element, which no shift depends on: Si 2p3/2 at 107.1 eV in SiH4 gas (our estimate from the 107.3 eV that Ozaki et al., 2016 give for Si 2p, which we take for the doublet's centre); C 1s at 290.84 eV in CH4 gas (as given by Wang and Chong, 2025); N 1s at 405.52 eV in NH3 gas (as given by Jana and Herbert, 2023); Hf 4f7/2 at 14.2 eV from the Fermi level in hafnium (as given by the X-Ray Data Booklet), with HSE06 made to match r²SCAN on HfCl4 gas instead; O 1s at 539.9 eV in H2O gas (as given by Ozaki et al., 2016). ", "known_errors": "Our lab check was on OH, water and small molecules on oxides, half of them on TiO₂. r²SCAN missed 14 measured shifts between two lines of one element in one sample by 0.30 eV on average, or 11% of their mean size (HSE06 by 0.31 eV and PBEsol by 0.29 eV), and by 1.1 at most, and had the right sign in 14 of the 14 of 0.2 eV or more. It missed 4 distances between lines of unlike elements by 0.34 eV on average, or 0.16% (HSE06 by 0.26 eV and PBEsol by 0.53 eV), and by 0.5 at most. That met our own marks. It had no case like this one, with such a species on this sort of substrate, so these values' errors may be larger. The scale of Hf is set in a metallic crystal, and carries over to other materials less well. On such scales r²SCAN's binding energies of gases were off from measurements by -0.1 to +0.1 eV for Sn, -1.2 to -0.3 eV for Ti, -1.1 to -0.3 eV for Cr, +0.3 to +0.4 eV for Fe and +0.2 to +0.9 eV for Co (at most 0.3%), and no other element was tested. A distance between such a line and another element's has that error too, and shifts between like compounds should be surer. On the molecules by which we chose the PAW files, r²SCAN's shifts differed on average from those of all-electron PySCF, whose whole core relaxes, by 0.18 eV for Si (7%; 6 molecules; 0.11 eV in the final-state part alone), 0.05 eV for C (1%; 10 molecules; 0.03 eV in the final-state part alone), 0.04 eV for N (1%; 8 molecules; 0.02 eV in the final-state part alone), 0.04 eV for Hf (2%; 3 molecules; 0.25 eV in the final-state part alone) and 0.03 eV for O (2%; 8 molecules; 0.05 eV in the final-state part alone). In tests on a few insulators and semiconductors, a line moved by 0.03 eV on average and 0.16 at most with the holes twice as far apart, at the same coverage (21 holes, in PBEsol); by 0.03 eV on average and 0.10 at most with a thicker slab (9 holes, in PBEsol); by 0.01 eV on average and 0.08 at most with a finer k-mesh (15 holes, in PBEsol); by 0.03 eV on average and 0.13 at most with a cutoff of 600 eV and exact projectors (9 holes, in r²SCAN). Between our thin slabs of one compound, the distance of the substrate's own lines from each other varies by up to about 0.4 eV (0.7 in SrTiO₃). No shift of a surface species from a free molecule was checked against measurements, and such a one also has the error of the face's vacuum level. The lines are for this coverage, and include the field of the species in the other cells. In three PBEsol tests outside metals, a quarter of the coverage moved a line by 0.14 to 0.37 eV, or 14 to 27% of the species' change to the vacuum level. A line also depends on its structure: bonds 0.02 Å shorter moved one molecule's Hf 4f by 0.22 eV.", "substrate": {"about": "Its own lines are of a hole on one atom near the clean slab's middle, which is only 5 Å under its outermost atoms, moved by their initial-state shifts to the mean of that element's atoms there.", "binding_energy_eV": {"Hf 4f7/2": {"r²SCAN": 20.8, "HSE06": 20.77, "PBEsol": 20.41}, "O 1s": {"r²SCAN": 534.71, "HSE06": 534.7, "PBEsol": 534.81}}, "standard_deviation_of_those_atoms'_levels_in_r²SCAN_eV": {"Hf": 0.02, "O": 0.16}, "electronic_permittivity_in_the_slab's_middle_in_r²SCAN": 4.3, "change_of_the_vacuum_level_from_the_clean_face's_in_r²SCAN_eV": 0.14}, "lines": [{"line": "Si 2p3/2", "atom": "Si1", "which_is": "Si in C3H9Si, bonded to 3 C, and to N of the surface", "atoms_like_it_with_itself": 1, "bond_lengths_ang": {"C": [1.87, 1.87, 1.87], "surface N": [1.75]}, "height_over_the_clean_face's_outermost_heavy_atom_ang": 1.7, "binding_energy_eV": {"r²SCAN": 104.71, "HSE06": 104.75, "PBEsol": 104.67}, "shifts": [{"from": "free SiMe3(NMe2)'s Si bonded to N and 3 C", "eV": {"r²SCAN": -1.14, "HSE06": -1.13, "PBEsol": -1.19}, "initial-state_part_in_r²SCAN_eV": -0.1, "final-state_part_in_r²SCAN_eV": -1.04}], "in_r²SCAN": {"bader_charge_without_and_with_the_hole_e": [2.87, 2.14], "species'_gain_of_bader_electrons_with_the_hole": 0.31, "correction_for_the_hole's_images_already_included_eV": 3.54}}, {"line": "C 1s", "atom": "C2", "which_is": "C in C3H9Si, bonded to 3 H and Si", "atoms_like_it_with_itself": 3, "bond_lengths_ang": {"H": [1.09, 1.09, 1.1], "Si": [1.87]}, "height_over_the_clean_face's_outermost_heavy_atom_ang": 2.4, "binding_energy_eV": {"r²SCAN": 288.5, "HSE06": 288.54, "PBEsol": 288.5}, "shifts": [{"from": "free SiMe3(NMe2)'s C bonded to 3 H and Si", "eV": {"r²SCAN": -1.18, "HSE06": -1.16, "PBEsol": -1.24}, "initial-state_part_in_r²SCAN_eV": -0.21, "final-state_part_in_r²SCAN_eV": -0.97}], "in_r²SCAN": {"bader_charge_without_and_with_the_hole_e": [-0.75, -1.41], "species'_gain_of_bader_electrons_with_the_hole": 0.09, "range_of_the_like_atoms'_initial-state_shifts_from_this_one_eV": [-0.03, 0.05], "correction_for_the_hole's_images_already_included_eV": 3.66}}, {"line": "N 1s", "atom": "N3", "which_is": "surface N bonded to H and 2 Hf, and to Si of the species", "atoms_like_it_with_itself": 1, "bond_lengths_ang": {"H": [1.02], "Hf": [2.2, 2.3], "species Si": [1.75]}, "height_over_the_clean_face's_outermost_heavy_atom_ang": 0.0, "binding_energy_eV": {"r²SCAN": 401.31, "HSE06": 401.37, "PBEsol": 401.42}, "in_r²SCAN": {"bader_charge_without_and_with_the_hole_e": [-1.76, -1.47], "correction_for_the_hole's_images_already_included_eV": 3.28}}], "agreement_of_the_functionals": {"shifts_whose_sign_they_agree_on": 2, "shifts_whose_sign_they_disagree_on": 0, "their_mean_span": "0.07 eV, or 6% of the shifts' mean size"}, "clean_face's_top_atoms'_binding_energies_in_r²SCAN_eV": ["N bonded to 2 H and 2 Hf, 0.0 Å deep: 402.16"], "structure": {"about": "In Å, with z along the outward normal. The atoms with lines are numbered, and the rest of the species and the slab's nearest atoms follow.", "cell_ang": [[10.179, 0.0, 0.0], [0.0, 10.368, 0.0], [0.0, 0.0, 26.0]], "atoms": ["Si1 0.00 0.00 0.00", "C2 0.99 -1.43 0.69", "N3 0.21 -0.03 -1.74", "C -1.79 -0.19 0.49", "H -2.20 -1.12 0.09", "H -1.89 -0.23 1.58", "H -2.41 0.63 0.13", "H 2.04 -1.38 0.38", "H 0.58 -2.38 0.33", "H 0.97 -1.46 1.78", "C 0.68 1.60 0.71", "H 0.66 1.59 1.80", "H 0.09 2.45 0.36", "H 1.72 1.75 0.40", "H 0.97 -0.70 -1.88", "Hf 0.88 1.61 -3.04", "Hf -1.19 -1.04 -3.28", "H -1.70 1.36 -2.26", "O -0.55 2.61 -2.12", "H 5.88 -0.66 -1.37", "O 0.32 0.15 -4.37", "O -0.57 -2.59 -2.13", "O -2.33 0.65 -2.58", "H 0.79 -5.85 -1.37", "O 2.77 0.67 -2.58", "H -0.40 -4.86 -0.88", "N 5.22 0.03 -1.70", "H 3.39 1.39 -2.29", "O 2.09 -1.96 -3.49", "H 4.69 0.34 -0.89", "N 0.12 -5.16 -1.70", "Hf 0.89 -3.58 -3.03"]}, "run_times": ["the ground state of a slab in VASP, in PBEsol and then r²SCAN and then HSE06, with its answer to a field (140 atoms): 3,532 s on 16 vCPUs (AMD EPYC).", "a core hole of a slab in VASP, in PBEsol and then r²SCAN and then HSE06, 3 runs (140 atoms): 1,431 to 2,985 s each on 16 vCPUs (AMD EPYC, Intel Xeon)."]}